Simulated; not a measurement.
{"formula": "GeSeS", "space_group": "Pmm2", "property": "infrared spectrum", "method": {"name": "r²SCAN+rVV10, from the harmonic vibrations at Γ and the Born charges, with the response to a field in r²SCAN", "program": "dft", "known_error": "In our tests of r²SCAN on 200 measured infrared and Raman lines of 41 crystals, half of the frequencies were within 1.6% and nine in ten within 7%, soft ones worst, but no intensity was compared with a measurement."}, "notes": ["Only a few kinds of bond are examined in naming a mode's motion, so it may also stretch others.", "The lines are at their harmonic, transverse frequencies. Stability away from Γ wasn't calculated. Intensities are areas, averaged over directions and for a mole of the formula as it's written. A relative one has the largest as 100. Brackets give the direction of the field that is absorbed. Only the main shares of the kinetic energy are given."], "caution": "Some of these results are doubtful; see the notes after them.", "values": {"infrared_active_lines": 6, "strongest_line_cm-1": null}, "structure": {"cell": {"a": 3.516, "b": 3.622, "c": 5.722}, "sites": [["Ge", "1a", 0, 0, 0], ["Se", "1b", 0, 0.5, 0.265], ["S", "1c", 0.5, 0, 0.7539]], "relaxed_in": "r²SCAN+rVV10", "starting_structure": "a calculated one from the Alexandria database"}, "ground_state": {"method": "r²SCAN+rVV10", "program": "dft", "energy_above_hull_meV_per_atom": 50, "magnetic_order": "none"}, "notes_on_the_results": {"notes": ["In r²SCAN+rVV10 the least direct gap is only 0.27 eV, under our limit of 0.3 eV, below which the response to a field may not be converged. So the spectrum's numbers are only as calculated, and none but the number of lines counts as a value.", "By symmetry, the optical modes are 2A1 + 2B1 + 2B2, seen in both Raman and infrared spectra.", "The Born charges, as means over directions and each element's atoms, are 2.77 for Ge, −1.22 for Se and −1.55 for S. A line's dipole needn't follow from the mean Born charges, since their principal values run from 1.50 to 3.42 for Ge, from −2.58 to −0.51 for Se and from −2.88 to −0.85 for S.", "The highest longitudinal wave lies at 425 cm⁻¹.", "The remaining notes are on the crystal's structure and ground state.", "The crystal's relaxation began in space group P1 with 3 atoms in the primitive cell, and ended within 0.03 Å of the higher symmetry of space group Pmm2.", "In r²SCAN+rVV10, a gap as narrow as this crystal's is often half the real one, or less."]}, "run_times": {"this_property": ["r²SCAN+rVV10 finite-difference Γ-point phonons with their ground state (3 atoms, 480 k-points): 30 s on 16 vCPUs (AMD EPYC).", "r²SCAN DFPT permittivity and Born charges with their ground state (3 atoms, 480 k-points, further k-points of its own for the field's response): 41 s on 16 vCPUs (AMD EPYC).", "Together these used 19 vCPU-minutes."]}}